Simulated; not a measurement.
{"formula": "TiCo2Zn", "space_group": "P4/mmm", "property": "altermagnetism and spin splitting", "method": {"name": "r²SCAN", "program": "our DFT code", "known_error": "Its classing of a given order agreed with a second analysis for all 137 antiferromagnets in our tests, so it is as sure as the calculated order and structure."}, "notes": ["In the calculated order, spins are opposed in all of the Co–Co pairs at 2.80 Å and in none at 2.98 Å. The real crystal's pattern can be another.", "The remaining notes are on the crystal's structure and ground state.", "r²SCAN puts the magnetic metals Cr, Fe and Co too low in energy beside many of their compounds, so one that has been made can seem unstable, most of all where that element is among its competing phases.", "r²SCAN can give a metal moments that are too large, or that the real one lacks, and can choose the wrong order."], "structure": {"cell": {"a": 2.975, "c": 5.607}, "sites": [["Ti", "1a", 0, 0, 0], ["Co", "2h", 0.5, 0.5, 0.2505], ["Zn", "1b", 0, 0, 0.5]], "relaxed_in": "r²SCAN", "starting_structure": "a calculated one from the Open Quantum Materials Database"}, "values": {"is_altermagnet": false, "largest_spin_moment_within_a_sphere_μB": 1.21}, "ground_state": {"method": "r²SCAN", "program": "our DFT code", "energy_above_hull_meV_per_atom": 13, "magnetic_order": "antiferromagnetic"}, "repeats": [{"of": "an analysis of altermagnetism", "report": ["VASP calculated it again in r²SCAN, from its magnetic order and with no atom moved. The largest moment in an atom's sphere is 1.22 μB, where it was 1.21.", "Spin symmetry: it isn't an altermagnet, since an inversion takes one spin's atoms to the other's, which makes the two spins' bands the same at every k-point. None of the orders that the ground state searched is one.", "VASP made no search of its own for magnetic orders."], "run_times": {"this_calculation": ["VASP, r²SCAN single point (4 atoms, 100 k-points, spin-polarised, light settings): 76 s on 4 vCPUs (AMD EPYC).", "VASP, r²SCAN single point (4 atoms, 2,250 k-points, spin-polarised): 3.7 min on 16 vCPUs (AMD EPYC).", "Together these used 64 vCPU-minutes."]}}], "notes_on_the_results": {"notes": ["It isn't an altermagnet, since an inversion takes one spin's atoms to the other's, which makes the two spins' bands the same at every k-point. None of the orders that were searched is one.", "The remaining notes are on the crystal's structure and ground state.", "The crystal lies 13 meV per atom above another structure of this formula, one from the Materials Project in space group Fm-3m."]}}